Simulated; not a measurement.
{"formula": "CoPt4Be", "space_group": "P4/mmm", "property": "optical response and colour of a metal", "method": {"name": "r²SCAN", "program": "dft", "known_error": "In our tests on 21 metals, its reflectance near 633 nm missed the measured one by 4 percentage points in the median, but by 19 to 28 in copper, TiN and AuAl₂, and in an earlier test by 38 in VN."}, "notes": ["The spectrum is that of independent particles, without local fields or spin–orbit coupling. The free electrons' damping isn't calculated, but taken as 0.1 eV. The transitions between bands are smeared by 0.1 eV, and their lifetimes, which would smooth peaks and dips, are left out.", "A reflectance is a flat surface's at normal incidence, and the colour is that of its mirror reflection in daylight. They and ε are means over polarisations. The film is free-standing and has that mean ε, and the sunlight is AM1.5G. The sphere is far smaller than the wavelength, and a value for a range is a mean over photon energy.", "These are the figures of the magnetic order that is given, and can change much with that order. The plasma energy and colour can be far off if the moments are false.", "The lowest plasmon is taken as the first energy at which ε₁ rises through zero with an ε₂ under 2, or under 5 if that zero is sharp.", "The remaining notes are on the crystal's structure and ground state.", "r²SCAN puts the magnetic metals Cr, Fe and Co too low in energy beside many of their compounds, so one that has been made can seem unstable, most of all where that element is among its competing phases.", "r²SCAN can give a metal moments that are too large, or that the real one lacks, and can choose the wrong order."], "values": {"unscreened_plasma_energy_of_free_electrons_eV": 6.87, "least_unscreened_plasma_energy_over_polarisations_eV": 5.23, "polarisation_of_plasmon_and_onset": "across c", "lowest_plasmon_eV": null, "interband_onset_eV": null, "reflectance_percent": {"450 nm": 62, "550 nm": 66, "633 nm": 69, "650 nm": 69}, "permittivity_at_633_nm": {"ε1": -14, "ε2": 23}, "interband_ε2": {"0.5 eV": 77, "0.75 eV": 59, "1 eV": 40, "1.25 eV": 35, "1.5 eV": 29, "2 eV": 22, "3 eV": 12, "5 eV": 6.4}, "plasmonic_quality_−ε1/ε2_at_633_nm": 0.58, "colour_CIELAB": {"L*": 85, "a*": 1, "b*": 3, "C*": 3}, "sunlight_absorbed_by_an_opaque_piece_percent": 28, "daylight_through_a_10_nm_film_percent": 20, "width_of_hyperbolic_range_eV": 0.0, "absorption_of_a_small_sphere_in_water_um2_per_um3": {"400 to 700 nm": 14, "700 to 1350 nm": 3.3}, "mean_interband_ε2_from_800_to_2500_nm": 47}, "structure": {"cell": {"a": 2.736, "c": 10.685}, "sites": [["Co", "1a", 0, 0, 0], ["Pt", "2g", 0, 0, 0.3649], ["Pt", "2h", 0.5, 0.5, 0.1653], ["Be", "1d", 0.5, 0.5, 0.5]], "relaxed_in": "r²SCAN", "starting_structure": "a guess, made by putting other elements into another crystal's structure, and relaxing or resizing it with learned potentials"}, "ground_state": {"method": "r²SCAN", "program": "dft", "energy_above_hull_meV_per_atom": 4, "magnetic_order": "ferromagnetic"}, "notes_on_the_results": {"notes": ["The free electrons' plasma energy is 6.87 eV (7.6 across c and 5.2 along c). The plasmon is given for light polarised across c, where the crystal conducts best. That polarisation's ε₁ first rises through zero at 6.57 eV, but with an ε₂ of 4.5 that is too damped to count as a plasmon. With such a loss a zero counts only if its width is under a fifth of its energy, and this one's width is 4.39 eV. That polarisation has no plasmon up to 24 eV.", "For light polarised across c, the ε₂ of the transitions between bands is already over 1 at 0.3 eV, the lowest energy that is looked at, so no onset is given.", "At 633 nm, depending on the polarisation, it reflects 71% across c and 64% along c, a contrast of 7 points.", "The absorption of a small sphere of it in water has no strong, clear peak between 0.5 and 5 eV, but rises to 78 μm² per μm³ by 5 eV. The sphere's plasmon needs ε₁ near −3.5 and a small ε₂.", "From 5.98 eV to 6.57 eV, ε₁ is negative for one polarisation and positive for another. But to count as hyperbolic it has to be larger in size than ε₂ in both, and no such range is 0.05 eV wide. Within that stretch it comes nearest at 6.24 eV, where ε is −0.43 + 4.8i across c and 0.20 + 5.5i along c."]}, "run_times": {"this_property": ["r²SCAN single point with independent-particle optics (6 atoms, 1,296 k-points, 324-point k-mesh for the optics, 101 bands, k·p interpolation between the k-points, spin-polarised): 71 s on 4 vCPUs (AMD EPYC)."]}}